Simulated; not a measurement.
{"formula": "GeSe1.875O0.125", "space_group": "I-42d", "property": "random alloy", "of": {"alloy": "Ge(Se1-xOx)2", "x": 0.062}, "method": {"name": "r²SCAN+rVV10 on a special quasirandom cell of 96 atoms, at 0 K and without the entropy of mixing; the gap is HSE06's without spin–orbit coupling, self-consistent on one k-point, plus what a dense mesh adds in the end members, and with degenerate band edges averaged", "program": "The DFT code, and icet 4.0 for the arrangement", "known_error": "In our tests on 150 semiconductors to which it gave 1 to 4 eV, HSE06 missed the measured gap by 0.3 eV on average, and was up to about 1 eV too narrow in ionic ones."}, "notes": ["In our tests two codes' mixing energies differed by up to 1.3 meV per atom, which here would be 0.03 eV in the interaction parameter.", "The cell holds only 4 O atoms, so it is a rough stand-in for a random alloy.", "The distances are means over each shared site's 2 nearest atoms in the structure that is given, and leave out any bond that the cell has formed since.", "The formation energy is relative to diamond Ge, trigonal Se and O₂ molecules.", "Coordinates of k are in the reciprocal axes of the conventional cell."], "caution": "Some of these results are doubtful; see the notes after them.", "structure": {"cell": {"a": 5.798, "c": 9.44}, "sites": [["Ge", "4a", 0, 0, 0], [{"Se": 0.938, "O": 0.062}, "8d", 0.2382, 0.25, 0.125]], "relaxed_in": "r²SCAN+rVV10", "starting_structure": "one between the relaxed GeSe2 and GeO2, both begun in the structure of GeSe2, which is a calculated one from the Materials Project"}, "values": {"band_gap_eV": 2.43, "band_gap_with_spin_orbit_eV": 2.38, "gap_type": "indirect", "valence_top_at": "Γ", "conduction_bottom_at": "near k = (0, 0, 0.97)", "least_direct_gap_eV": 2.64, "gaps_to_the_conduction_edge_at_other_points_eV": {"zone-boundary point k = (0.5, 0.5, 0)": 2.77}, "bowing_at_this_x_eV": null, "end_members_gaps_in_this_structure_eV": {"GeSe2": 2.37}, "mixing_energy_meV_per_atom": 21.8, "interaction_parameter_eV_per_shared_site": 0.558, "formation_energy_eV_per_atom": -0.371, "density_g_per_cm3": 4.66, "volume_Å3_per_atom": 26.44, "volume_above_vegards_law_percent": 1.2, "mean_lengths_of_the_given_structures_bonds_Å": {"Ge–Se": 2.37, "Ge–O": 1.79}}, "ground_state": {"method": "r²SCAN+rVV10", "program": "dft", "energy_above_hull_meV_per_atom": 30}, "notes_on_the_results": {"notes": ["The cell didn't keep the structure that is given, since its atoms moved up to 0.9 Å from their sites, so its values are those of a distorted form.", "The gap with spin–orbit coupling is HSE06's, less the 0.05 eV that the coupling takes from r²SCAN+rVV10's gap in this cell.", "The bowing has no value, since the end members' structures differ too much. Taken as they stand, the gaps would give 6.48 eV.", "That figure is of the gap from Γ to near k = (0, 0, 0.97), which is 2.37 eV in GeSe2 and 9.41 in GeO2.", "In the form that it relaxes to, GeO2 has a gap of 5.79 eV.", "GeO2 keeps this space group, but differs much from GeSe2 in its atoms' places or its cell's shape, and the mixing energy and Vegard's law are taken from that form.", "Among measured and predicted phases the hull is of GeSe2 (I-42d) and GeO2 (P4_2/mnm), and lies 8 meV per atom below those end members.", "The structure is the supercell's average, in GeSe2's symmetry, and the atoms lie up to 0.91 Å from its sites. A learned potential took the relaxation's first steps, and DFT finished it."]}, "run_times": {"this_property": ["r²SCAN+rVV10 single point, 2 runs (6 atoms): 11 s (75 k-points, spin-polarised) and 11 s (245 k-points) on 4 vCPUs (Intel Xeon 6975P-C).", "r²SCAN+rVV10 relaxation (6 atoms, 75 k-points, 7 steps): 14 s on 4 vCPUs (Intel Xeon Platinum 8488C).", "r²SCAN+rVV10 single point with band energies, 3 runs (6 atoms, 75 k-points): from 5 s (bands at 6 k-points) to 13 s (bands at 29 k-points) on 4 vCPUs (Intel Xeon), summing to 28 s.", "The learned potential PET-MAD, first guess at the structure, which DFT may not use (6 atoms): 13 s on 4 vCPUs (AMD EPYC).", "r²SCAN+rVV10 single point, 5 runs (6 atoms): from 6 s (432 k-points) to 14 s (5×5×5 k-mesh, spin-polarised) on 4 vCPUs, summing to 49 s.", "r²SCAN+rVV10 relaxation, 3 runs (6 atoms): from 6 s (75 k-points, 2 steps) to 23 s (5×5×5 k-mesh, 9 steps) on 4 vCPUs (Intel Xeon), summing to 40 s.", "r²SCAN+rVV10 relaxation (96 atoms, 2×2×2 k-mesh, 6 steps): 3.1 min on 16 vCPUs (AMD EPYC).", "r²SCAN+rVV10 single point with band energies, 4 runs (6 atoms): from 8 s (5×5×5 k-mesh, bands at 9 k-points) to 10 s (16 k-points, bands at 6 k-points) on 4 vCPUs (Intel Xeon), summing to 37 s.", "r²SCAN+rVV10 single point with band energies (96 atoms, 1 k-point, bands at 11 k-points): 4.9 min on 16 vCPUs (Intel Xeon).", "The learned potential PET-MAD, relaxations of the shaken end members, with the choice of their supercell (96 atoms): 70 s on 4 vCPUs (AMD EPYC).", "HSE06 single point with band energies, 4 runs (6 atoms, bands at 6 k-points): from 17 s to 34 s (both of those: 75 k-points) on 16 vCPUs (Intel Xeon), summing to 96 s.", "icet and the learned potential PET-MAD, search for a special quasirandom structure, and its relaxation to start DFT from (96 atoms): 78 s on 4 vCPUs (AMD EPYC).", "r²SCAN+rVV10+SOC single point with band energies, 2 runs (6 atoms, 16 k-points, bands at 6 k-points): 18 to 26 s each on 4 vCPUs (Intel Xeon).", "r²SCAN+rVV10+SOC single point with band energies (96 atoms, 1 k-point, bands at 2 k-points): 9.2 min on 16 vCPUs (Intel Xeon).", "HSE06 single point with unfolded bands (96 atoms, 1 k-point, bands at 5 k-points): 2.3 h on 32 vCPUs (Intel Xeon).", "Together these used 80 vCPU-hours.", "Its runs, timed or not, include those on its pure end members."]}}